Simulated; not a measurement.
{"formula": "Ti4Rh3Ir", "space_group": "P4/mmm", "property": "orbital make-up of the electronic states", "method": {"name": "r²SCAN, with Löwdin's projections of the states", "program": "our DFT code", "known_error": "In our tests on 61 crystals, our DFT code and VASP agreed within 0.05 eV on a centre and 1 point on a share nine times in ten, but another choice of orbitals often changes a share by 10 to 60% of itself, and typically moves a centre by 0.1 eV, or by 0.3 for an early metal's d and 0.7 for a metal's p."}, "notes": ["Our DFT code projects the states on free atoms' orbitals, made orthogonal by Löwdin's method, and our own script averages over energy, so counts and shares are approximate.", "A shell's centre is the mean energy of the middle 80% of its filled states, over all its element's atoms, and its marks are the means around their 10% and 90% points. Its count includes its share of the bonds, so a formally empty shell has one too.", "Energies are from the Fermi level, and states are counted down to −12 eV, or −17 for Ti 3d. A shell may have gaps between its marks, so its centre is a mean and needn't be a level. Weight in a distant band can pull a mark far out, and the centre too.", "Densities of states are of both spins, and are converged to about 5%, except beside narrow peaks and in dips. Those at the Fermi level are averaged over about 0.1 eV, so beside a steep edge they take in its tail.", "The rest of the states lies in shells that aren't named, such as most elements' outer s, or in no orbital, as between the atoms. Most metals' empty p shells aren't projected on, so their neighbours' counts and shares take in part of that weight.", "These states are calculated without spin–orbit coupling, which would split Ir 5d."], "structure": {"cell": {"a": 2.939, "c": 13.658}, "sites": [["Ti", "2g", 0, 0, 0.1246], ["Ti", "2g", 0, 0, 0.3741], ["Rh", "1c", 0.5, 0.5, 0], ["Rh", "2h", 0.5, 0.5, 0.2479], ["Ir", "1d", 0.5, 0.5, 0.5]], "relaxed_in": "r²SCAN", "starting_structure": "a calculated one from the Alexandria database"}, "values": {"filled_shells": {"Ti 3d": {"electrons_per_atom": 2.8, "centre_eV": -2.7, "lower_mark_eV": -5.0, "upper_mark_eV": -0.3}, "Rh 4d": {"electrons_per_atom": 8.3, "centre_eV": -3.47, "lower_mark_eV": -4.9, "upper_mark_eV": -1.8}, "Ir 5d": {"electrons_per_atom": 7.9, "centre_eV": -3.8, "lower_mark_eV": -5.4, "upper_mark_eV": -2.0}}, "states_at_the_fermi_level_per_eV_per_atom": 1.12, "mean_states_per_eV_per_atom_in_ranges_from_the_fermi_level": {"−1.5 to 0 eV": 0.53, "−0.3 to 0 eV": 0.78, "0 to 0.3 eV": 1.3, "0 to 1.5 eV": 1.48}, "shares_at_the_fermi_level_percent": {"Ti 3d": 68, "Rh 4d": 17, "Ir 5d": 5, "the rest": 10}, "states_at_the_fermi_level_per_eV_per_atom_of_its_element": {"Ti 3d": 1.53, "Rh 4d": 0.52, "Ir 5d": 0.43}}, "ground_state": {"method": "r²SCAN", "program": "our DFT code", "energy_above_hull_meV_per_atom": 27, "magnetic_order": "none"}, "notes_on_the_results": {"notes": ["Within 1.5 eV of the Fermi level the density of states, per eV and atom and averaged over about 0.1 eV, is highest (1.91) at +1.30 eV. Within 1.5 eV of the Fermi level it is lowest (0.40) at −1.30 eV."]}, "run_times": {"this_property": ["Our DFT code, r²SCAN single point with density of states (8 atoms, 432 k-points, 2,420-point k-mesh for the density of states): 12 s on 16 vCPUs (AMD EPYC)."]}}